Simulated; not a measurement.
{"fragment": "Mo(C2H4)Br3", "formula": "MoC2H4Br3", "face": "Mo(110)", "about": "Part of a network of reactions for the thermal atomic layer deposition of Mo on itself. The slab was cut from the crystal at rev-vdW-DF2's lattice (a = 3.149 Å), and is 6.7 Å thick, with its lowest 50% of atoms held. In rev-vdW-DF2's tests of this slab with Cl, CO and an adatom, a finer k-mesh than the energies' moved an energy of adsorption by up to 0.03 eV (1.5%), a wider cell (where the site was the same) by 0.02 eV (0.8%), and more held layers by 0.02 eV (0.9%), where the percentages are of those energies' mean size. ", "method": "Plane-wave PAW DFT. rev-vdW-DF2 made the structures and vibrations, from starts that learned potentials proposed, and r²SCAN+rVV10, optB88-vdW and RPBE are single points on those structures. optB88-vdW is close kin to rev-vdW-DF2, so their agreement shows little, and RPBE has no dispersion, so it binds large fragments too weakly. A star marks what is adsorbed. Each fragment is alone in its cell on a clean face, where a film that grows is crowded and rough. Energies are electronic, with no zero-point energy unless they say so. The slab is Mo64, with its lowest 32 atoms held, in a cell of 1.12 nm² by 22.5 Å, with a dipole correction. Its k-mesh is 2×2 shifted for structures and 3×3 for energies, which are extrapolated from a Gaussian smearing of 0.2 eV. Each energy had a search for lower electronic states. rev-vdW-DF2's also tested for a magnet, and the other methods have spin only where it found one. Free molecules and solids were relaxed in rev-vdW-DF2 too, in cells and meshes of their own, and each method has one cutoff for them and the slab. Atoms count as bonded within 1.22 times the sum of their covalent radii plus 0.1 Å, and hollows of different stacking aren't told apart. Wavenumbers are with the slab held still, so by the reduced mass the stretch of a bond to one of its atoms is too low, by up to about half where that atom is much the lighter.", "search": "The learned potential PET-MAD relaxed 112 starts, which were made by docking it at random sites. It then tried 96 changes to the lowest. Another learned potential relaxed 144 more starts. DFT relaxed 5 of the proposed structures.", "known_errors": ["Against 9 binding energies of H, O and small molecules on Ru, Rh and Ir, derived from measurements, the mean absolute error was 0.33 eV (29% of the mean size) in rev-vdW-DF2, 0.49 (43%) in r²SCAN+rVV10, 0.33 (29%) in optB88-vdW and 0.29 (25%) in RPBE. In rev-vdW-DF2, all of them were too strong. RPBE's error is mostly that of NH₃ and two alkanes, which it binds too weakly or not at all. In rev-vdW-DF2, 7 differences between them of over 0.2 eV (0.61 on average) were 25% off, and 100% had the right sign. So rev-vdW-DF2 missed our pass mark (0.2 eV and 25%, with differences under 50% off and 85% right in sign). Trends between faces are barely tested. No measured case had a halogen, a precursor or a large ligand, or was on Mo or a compound.", "In all 26 whole reactions that were checked against tabulated enthalpies (of metal halides, carbonyls and RuO₄), all four methods put the way from the gaseous precursor to the film too far uphill, by a mean 1.6 to 1.9 eV a molecule (47% to 57% of the mean size). Their spread doesn't show this error, and how it's shared among the steps is unknown.", "A random 75 early fragments were searched again, about three times as hard and from another seed. In rev-vdW-DF2 that found a state over 0.1 eV lower (3% of a mean formation energy) in 6 of them, by at most 0.8 eV. The larger ones among them had had about 50 to 65 starts on PET-MAD, where later ones have 112."], "first_starts_that_became_something_else_on_PET-MAD": {"Mo(C2H4)Br2* + Br*": 34, "Mo(C2H4)Br* + 2 Br*": 32, "Mo(C2H4)* + 3 Br*": 2, "MoH(CH2CH)Br2* + Br*": 1, "others": 1}, "formation_energy_eV": {"reaction": "Mo(solid) + 3 HBr(g) + 2 CH4(g) → Mo(C2H4)Br3* + 3.5 H2(g)", "rev-vdW-DF2": -4.55, "r²SCAN+rVV10": -4.96, "optB88-vdW": -4.61, "RPBE": -2.02, "range": "2.94 eV, 73% of their mean size (0.41 eV without RPBE)", "signs": "agree"}, "in_rev-vdW-DF2": {"bonded": "Mo to 4 Mo; Br to 2 Mo; Br to 3 Mo (×2); C to 1 Mo; C to 3 Mo; H to 1 Mo", "bonds_to_the_slab_Å": {"Mo1–Mo(s)": [2.41, 2.59, 2.85, 2.96], "Br2–Mo(s)": [2.74, 2.76], "Br3–Mo(s)": [2.67, 2.75, 3.0], "Br4–Mo(s)": [2.76, 2.79, 2.83], "C5–Mo(s)": [2.28], "C8–Mo(s)": [2.31, 2.37, 2.47], "H10–Mo(s)": [2.11]}, "own_bonds_Å": {"Mo1–Br2": 2.75, "Mo1–Br3": 2.9, "Mo1–Br4": 2.98, "Mo1–C5": 2.32, "C5–C8": 1.51, "C8–H10": 1.14}, "bader_charge_e": -1.86, "bader_charges_e": {"Mo1": 0.5, "Br2": -0.52, "Br3": -0.52, "Br4": -0.54, "C5": -0.36, "C8": -0.44}, "work_function_eV": {"clean": 4.84, "with_it": 4.13}, "d_band_centre_of_the_bonded_atoms_when_clean_eV": -0.21, "largest_move_of_a_slab_atom_Å": 0.15, "wavenumbers_cm-1": "19 48 61 64 75 89 94 123 133 139 166 187 207 281 304 362 417 543 626 884 945 1040 1081 1152 1287 1326 2497 2696 2718 2968", "poses_and_their_eV_above_it_on_the_structures_mesh": [["Mo to 4 Mo; Br to 2 Mo; Br to 3 Mo (×2); C to 1 Mo; C to 3 Mo; H to 1 Mo", 0.0], ["Mo to 3 Mo; Br to 3 Mo (×3); C to 1 Mo; C to 3 Mo; H to 1 Mo (×2)", 0.03], ["Mo to 4 Mo; Br to 1 Mo (×2); Br to 3 Mo; C to 1 Mo; C to 3 Mo; H to 1 Mo", 0.04], ["Mo to 4 Mo; Br to 2 Mo (×2); Br to 3 Mo; C to 1 Mo; C to 3 Mo; H to 1 Mo", 0.15]], "structure_Å": "Mo1 0.00 0.00 1.92; Br2 -0.57 -2.63 2.46; Br3 0.79 2.77 2.27; Br4 2.91 -0.51 2.26; C5 -2.14 0.77 2.38; H6 -2.17 1.77 2.84; H7 -1.81 0.03 3.16; C8 -3.47 0.34 1.79; H9 -4.33 0.93 2.23; H10 -3.68 -0.75 2.06; Mo(s) -1.11 -1.43 0.06; Mo(s) -2.08 1.13 0.13; Mo(s) 1.60 -1.38 0.00; Mo(s) 0.70 1.25 -0.03; Mo(s) -0.18 -3.97 0.08; Mo(s) -0.30 3.82 0.07; Mo(s) 2.53 3.72 0.01; Mo(s) 4.34 -1.43 0.05; Mo(s) 3.46 1.16 0.05; Mo(s) -3.83 -1.37 0.05; Mo(s) -4.79 1.23 0.03"}, "doubts": ["Some of these results are doubtful; see the notes after them."], "notes_on_the_results": {"doubts": ["In DFT 1 of its 5 starts didn't stay whole, and the lowest of those became Mo(C2H4)Br* + 2 Br*, so this minimum may be a high and short-lived one, whose energy is no guide to how strongly the face binds it."]}, "run_times": ["a search for a fragment's poses with the learned potential PET-MAD (74 atoms): 606 s on 16 vCPUs (Intel Xeon).", "relaxations with a learned potential, and not DFT (74 atoms): 17 s on one shared H100.", "rev-vdW-DF2 relaxation of a slab, 6 runs (64 to 74 atoms): 29 to 539 s each on 16 vCPUs (AMD EPYC, Intel Xeon).", "rev-vdW-DF2 single point on a slab, with a search for lower electronic states, 4 runs (64 to 74 atoms): 19 to 995 s each on 16 vCPUs (AMD EPYC, Intel Xeon).", "r²SCAN+rVV10 single point on a slab, with a search for lower electronic states, 2 runs (64 to 74 atoms): 123 to 143 s each on 16 vCPUs (AMD EPYC).", "optB88-vdW single point on a slab, with a search for lower electronic states, 2 runs (64 to 74 atoms): 37 to 157 s each on 16 vCPUs (AMD EPYC, Intel Xeon).", "RPBE single point on a slab, with a search for lower electronic states, 2 runs (64 to 74 atoms): 32 to 47 s each on 16 vCPUs (AMD EPYC).", "rev-vdW-DF2 force constants of an adsorbate by finite differences in the DFT code, 2 runs (74 atoms): 641 to 974 s each on 16 vCPUs (Intel Xeon)."]}